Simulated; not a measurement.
{"formula": "SrTiO3", "space_group": "Pm-3m", "property": "point defect", "of": {"defect": "La on Ti's site"}, "method": {"name": "HSE06 supercell at one k-point, with the atoms relaxed from where r²SCAN left them after a search in PBEsol, and corrected for its size, with r²SCAN's changes of energy in a larger supercell of 130 atoms", "program": "VASP 6.6.1, with our DFT code for the band gap and the permittivities, and pydefect 0.10.1 for the correction", "known_error": "Only two deep acceptors' levels were checked, which were 0.06 and 0.13 eV deeper than measured; those tests had no larger supercell and no relaxation in the hybrid. This method failed a later check on impurities of many sorts, though it would have passed without the cases in Ge. It missed 11 of 52 measured levels, and we allowed at most a fifth. With each missed one put at a band edge, it was off by 17% of the gap on average, and a guess of mid-gap by 24%. That leaves out 54 more, which it hadn't settled or hadn't been run for. Of the 33 in hosts other than Ge it missed 2, and was off by 9%, against that guess's 24%."}, "notes": ["Where La has a partly filled d or f shell, its levels are less sure, since its starting structures and spins come from semilocal functionals, and a hybrid too can misplace such a shell.", "This La has no valence electron left to give once the defect's charge is −1, so at +1 the further holes are on the host's atoms. Only the nearest neighbours are listed, so longer bonds may be left out.", "In such a compound of Ti, HSE06's gap may be too wide as well as too narrow, and the levels' depths err with it.", "The remaining notes are on the crystal's structure and ground state.", "The gap in r²SCAN is typically 20 to 30% too narrow, by our tests."], "caution": "Some of these results are doubtful; see the notes after them.", "structure": {"cell": {"a": 3.907}, "sites": [["Sr", "1a", 0, 0, 0], ["Ti", "1b", 0.5, 0.5, 0.5], ["O", "3c", 0, 0.5, 0.5]], "relaxed_in": "r²SCAN", "starting_structure": "a measured one from the Crystallography Open Database"}, "values": {"host_band_gap_eV": 3.34, "stable_charges": [1, -1], "transition_levels": [{"charges": "+1/-1", "above_valence_band_eV": 0.98, "below_conduction_band_eV": 2.35}]}, "ground_state": {"method": "r²SCAN", "program": "our DFT code", "energy_above_hull_meV_per_atom": 0, "magnetic_order": "none"}, "notes_on_the_results": {"notes": ["The perfect crystal gains by a distortion that a defect or a carrier set off in another calculation, so it is probably unstable at 0 K, and these numbers are for the undistorted form.", "Charges from +1 to −1 were calculated, in a supercell of 60 atoms whose images lie 9.6 Å apart. There, at one mean-value k-point, away from Γ, VASP relaxed eleven defect structures with PBEsol, and then, with r²SCAN, the best at each charge that the defect held. A relaxation stops, often at its first step in the second functional, once it is predicted to gain under 4 meV more in the first or 8 meV in the second, and that gain is counted. One that runs out of steps may have up to 50 meV left. The size correction (after Kumagai and Oba) uses a static permittivity taken as over 200. In our DFT code's perturbation theory with r²SCAN a polar vibration is imaginary, at 87i cm⁻¹, so the crystal has no static permittivity of its own, and that vibration is taken as real and very soft.", "VASP then relaxed the perfect cell and four of the defect's structures in HSE06, on the same lattice. The perfect cell's atoms hardly moved. The valence-band top is the perfect cell's highest level, moved by r²SCAN's step from its k-point to the true top, and the gap of 3.3 eV is HSE06's by our DFT code.", "With r²SCAN, VASP also relaxed the states that are stable or nearly so in a larger supercell, of 130 atoms whose images lie 12.4 Å apart, and corrected them likewise. That changed their energies by −0.24 eV at +1, −0.31 eV at 0 and −0.35 eV at −1. HSE06 wasn't run in that cell, and its energies at those charges are given the same changes.", "As the Fermi level rises through the gap, the defect's charge goes from +1 to −1. (+1/−1) lies 0.98 eV above the valence-band top and 2.35 eV below the conduction-band bottom. It takes more than one electron at once (negative U), and there the charge 0 lies 0.37 eV higher.", "Counting from the valence-band top, the study from r²SCAN's energies, in the same gap, has (+1/−1) at 0.92 eV.", "At a charge of −1, it has 6 O at 2.22 to 2.25 Å, where Ti had 6 O at 1.95 Å. At a charge of +1, it has 6 O at 2.22 to 2.42 Å, where Ti had 6 O at 1.95 Å, and lies 0.4 Å off the site, and one O atom has moved 1.3 Å away from the defect's site, and two O have formed a bond of 1.45 Å.", "The defect's own relaxation in HSE06 gained 0.07 eV at +1, 0.06 eV at 0 and 0.03 eV at −1.", "The following capture's numbers are only for information, and aren't settled, since one of its two states isn't counted as stable. At a charge of 0 the defect can capture an electron from the conduction-band bottom, which frees 2.72 eV. The atoms then move, by 4.3 amu^½ Å in mass-weighted distance, and give 1.57 eV to phonons, so the emission peaks at 1.16 eV. Of that relaxation, 0.32 eV is the correction for the cell's size, mostly for the ions' polarisation beyond it. The motion and its forces are only those within the cell. By the forces that set off that motion, the phonons' mean energy is 66 meV, and so the Huang–Rhys factor is 24. That makes the band 0.76 eV wide at half its height in the cold, and 0.82 eV at 300 K. The two states' parabolas cross 0.21 eV up, which is the classical barrier to capture without light. Any error in HSE06's gap passes into these energies. This capture is at the level (0/−1), 0.61 eV above the valence-band top and 2.72 eV below the conduction-band bottom. That isn't among the levels above, since the state at a charge of 0 misses being stable by 0.37 eV where it comes nearest. In that state, with one unpaired electron and 84% of the atoms' spin on two O, it has 6 O at 2.21 to 2.29 Å, where Ti had 6 O at 1.95 Å, and one O atom has moved 0.9 Å off its site.", "The functionals r²SCAN, HSE06 and DD-RSH-CAM agree that this defect can turn positive (a donor level) or negative (an acceptor level), and that it is stable at a charge of +1 and −1. A level counts here however deep it is, and needn't dope the crystal. The one level that can be compared is (+1/−1): r²SCAN, HSE06 and DD-RSH-CAM put it 28%, 29% and 35% of the way up their gaps, and differ by 7% of the gap. These results aren't independent: each hybrid starts from r²SCAN's structures and spins and tries no other charge, and r²SCAN takes HSE06's band edges."]}, "run_times": {"this_property": ["Our DFT code, r²SCAN single point (5 atoms, 128 k-points): 6 s on 4 vCPUs (Intel Xeon Platinum 8259CL).", "Our DFT code, HSE06 single point (5 atoms, 128 k-points): 5 s on 16 vCPUs (AMD EPYC).", "Our DFT code, r²SCAN single point with band energies (5 atoms, 500 k-points, bands at 4 k-points): 4 s on 4 vCPUs (AMD EPYC).", "Our DFT code, r²SCAN DFPT Γ-point phonons, permittivity and Born charges with their ground state (5 atoms, 256 k-points, further k-points of its own for the field's response): 16 s on 4 vCPUs (Intel Xeon 6975P-C).", "pydefect, finite-size charge corrections, 27 runs: 1 to 4 s each on 4 vCPUs, summing to 68 s.", "Its runs, timed or not, include those on the perfect crystal, and the semilocal search for the defect's structures."]}}